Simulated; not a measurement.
{"formula": "Sc5MgCo4", "space_group": "P4/mmm", "property": "surface energy and work function", "of": {"face": "(1 0 0)", "terminations": ["5 Sc, with MgCo4 at 1.58 Å beneath it as cut", "MgCo4, with 5 Sc at 1.58 Å beneath it as cut"]}, "method": {"name": "r²SCAN on a slab", "program": "dft", "known_error": "In our r²SCAN tests on four faces of Fe and Ni, work functions were 0.25 to 1.0 eV too low, and Fe's mean surface energy matched measurement; other magnets' are untested."}, "notes": ["The slab was started in the crystal's magnetic order, and no other was tried at the face.", "The surface stress is rough: in our test on one face of a metal, it went from 0.8 to 1.9 N/m with the mesh and the thickness.", "The moments are sizes, for each element's outermost atoms, however deep those lie. Each is within a sphere whose radius is about 0.4 of its atom's shortest bond, so a change in that bond at the face changes the value by that alone.", "The slab's two sides differ, so its energy and stress are their means, and any pair of numbers is in the order of the terminations.", "The slab is bare and stoichiometric. A learned potential (PET-OMat) chose its cut and starting positions, from which r²SCAN relaxed it, with its middle held. A reconstruction may have been missed, and no other thickness was tried.", "The remaining notes are on the crystal's structure and ground state.", "r²SCAN puts the magnetic metals Cr, Fe and Co too low in energy beside many of their compounds, so one that has been made can seem unstable, most of all where that element is among its competing phases.", "r²SCAN can give a metal moments that are too large, or that the real one lacks, and can choose the wrong order."], "structure": {"cell": {"a": 3.155, "c": 17.307}, "sites": [["Sc", "1a", 0, 0, 0], ["Sc", "2g", 0, 0, 0.1806], ["Sc", "2g", 0, 0, 0.3601], ["Mg", "1d", 0.5, 0.5, 0.5], ["Co", "2h", 0.5, 0.5, 0.0912], ["Co", "2h", 0.5, 0.5, 0.2761]], "relaxed_in": "r²SCAN", "starting_structure": "a calculated one, made by putting other elements into a structure from the Materials Project or the Crystallography Open Database and relaxing it with the learned potential PET-OMat", "slab": {"atoms": 40, "thickness_A": 12.6, "surface_cell": {"a": 3.16, "b": 17.31, "gamma": 90.0}}}, "values": {"mean_surface_energy_J_per_m2": 1.86, "work_function_eV": [3.35, 3.9], "mean_tensile_surface_stress_averaged_over_directions_N_per_m": 0.9, "outer_atoms_move_out_from_slab_middle_A": [{"Sc": -0.07}, {"Mg": 0.0, "Co": -0.06}], "moment_within_spheres_of_topmost_atoms_μB": [{"Sc": 0.13, "Co": 1.29}, {"Sc": 0.34, "Co": 1.77}], "their_moment_within_spheres_in_the_crystal_μB": [{"Sc": 0.31, "Co": 1.22}, {"Sc": 0.31, "Co": 1.22}]}, "ground_state": {"method": "r²SCAN", "program": "dft", "energy_above_hull_meV_per_atom": 3, "magnetic_order": "ferromagnetic"}, "notes_on_the_results": {"notes": ["Relaxing forms new Co–Co bonds of 2.41 Å in place of severed ones.", "The cut breaks 29.3 Sc–Co (2.66 to 2.78 Å), 9.2 Sc–Sc (3.16 Å), 7.3 Co–Co (3.16 Å), 7.3 Sc–Mg (3.29 Å) and 1.8 Mg–Mg (3.16 Å) bonds per nm², for the two new faces together.", "Another cut of this face gives 1.85 J/m², as the mean of its two sides."]}, "run_times": {"this_property": ["The learned potential PET-OMat, first guess at the structure, which DFT may not use (10 atoms): 10 s on 4 vCPUs (AMD EPYC).", "The learned potential PET-OMat, screening and relaxations of candidate slabs, 3 runs (at most 96 atoms): from 39 s (1 face) to 2.8 min (15 faces) on 16 vCPUs (AMD EPYC), summing to 5.4 min.", "r²SCAN relaxation in a fixed cell (10 atoms, 144 k-points, spin-polarised, cell with vacuum, 4 steps): 40 s on 4 vCPUs (AMD EPYC 9R45).", "r²SCAN relaxation in a fixed cell, 3 runs (40 atoms, 36 k-points, spin-polarised, cell with vacuum): from 8.2 min (6 steps) to 15 min (10 steps) on 16 vCPUs (Intel Xeon), summing to 34 min.", "r²SCAN single point, 2 runs (10 atoms, spin-polarised): 95 s (324 k-points, cell with vacuum) and 99 s (1,296 k-points) on 4 vCPUs.", "r²SCAN single point, 5 runs (spin-polarised): from 58 s (10 atoms, 1,512 k-points) to 11 min (40 atoms, 72 k-points, cell with vacuum) on 16 vCPUs (Intel Xeon), summing to 31 min.", "Together these used 19 vCPU-hours.", "These runs were for 4 cuts of its faces together."]}}